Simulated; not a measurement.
{"formula": "KY(SeO3)2", "space_group": "Pnma", "property": "surface energy and band edges", "of": {"face": "(0 0 1)", "termination": "2 O, with Se at 0.67 Å and Y at 0.91 Å beneath it as cut"}, "method": {"name": "r²SCAN on a slab, with HSE06 for the band edges that are marked so", "program": "dft", "known_error": "In our tests on ten faces, ionisation energies were on average 0.4 eV off in HSE06 and 0.8 in r²SCAN, and up to 1.1 and 1.7 too low (MgO), and seven faces' affinities 0.3 and 0.4 eV off on average, and up to 0.9 and 1.2; the surface energy is untested."}, "notes": ["The band edges are the crystal's own, and leave out the face's states in the gap.", "The cut isn't flat, but goes round some atoms.", "The cut breaks 10.4 K–O (2.81 to 2.84 Å) and 2.6 Y–O (2.27 Å) bonds per nm², for the two new faces together.", "The slab is bare and stoichiometric. A learned potential (PET-OMat) chose its cut and starting positions, from which r²SCAN relaxed it, with its middle held. A reconstruction may have been missed.", "The remaining notes are on the crystal's structure and ground state.", "The gap in r²SCAN is typically 20 to 30% too narrow, by our tests."], "structure": {"cell": {"a": 13.432, "b": 5.737, "c": 8.705}, "sites": [["K", "4c", 0.1245, 0.25, 0.0053], ["Y", "4c", 0.4027, 0.25, 0.1925], ["Se", "4c", 0.2057, 0.25, 0.4885], ["Se", "4c", 0.4313, 0.25, 0.7802], ["O", "4c", 0.3255, 0.25, 0.4247], ["O", "4c", 0.475, 0.25, 0.9623], ["O", "8d", 0.0057, 0.5206, 0.2029], ["O", "8d", 0.2085, 0.0186, 0.6101]], "relaxed_in": "r²SCAN", "starting_structure": "a measured one from the Crystallography Open Database", "slab": {"atoms": 120, "thickness_A": 26.1, "surface_cell": {"a": 5.74, "b": 13.43, "gamma": 90.0}}}, "values": {"surface_energy_J_per_m2": 0.4, "ionisation_energy_eV": 6.37, "electron_affinity_eV": 1.63, "ionisation_energy_hse06_eV": 7.0, "electron_affinity_hse06_eV": 1.29, "gap_at_face_eV": 4.51, "filled_surface_states_above_valence_top_eV": 0.23, "tensile_surface_stress_averaged_over_directions_N_per_m": 0.1, "outer_atoms_move_out_from_slab_middle_A": {"O": 0.0}}, "ground_state": {"method": "r²SCAN", "program": "dft", "energy_above_hull_meV_per_atom": 0, "magnetic_order": "none"}, "run_times": {"this_property": ["The learned potential PET-OMat, first guess at the structure, which DFT may not use (40 atoms): 11 s on 4 vCPUs (Intel Xeon).", "The learned potential PET-OMat, screening and relaxations of candidate slabs, 4 runs: from 2.7 min (at most 128 atoms, 1 face) to 15 min (at most 128 atoms, 12 faces) on 16 vCPUs, summing to 35 min.", "r²SCAN relaxation in a fixed cell, 5 runs (cell with vacuum): from 41 s (40 atoms, 6 k-points, 7 steps) to 2.8 min (120 atoms, 6 k-points, 5 steps) on 16 vCPUs (Intel Xeon), summing to 8.3 min.", "r²SCAN relaxation in a fixed cell (80 atoms, 3 k-points, cell with vacuum, 7 steps): 90 s on 4 vCPUs (Intel Xeon 6975P-C).", "r²SCAN single point, 8 runs (cell with vacuum): from 18 s (80 atoms, 3 k-points) to 3.0 min (120 atoms, 8 k-points) on 16 vCPUs (Intel Xeon), summing to 9.6 min.", "r²SCAN single point, 4 runs: from 24 s (40 atoms, 32 k-points) to 93 s (80 atoms, 8 k-points, cell with vacuum) on 4 vCPUs, summing to 3.5 min.", "r²SCAN single point with band energies, 3 runs (cell with vacuum): from 5.5 min (80 atoms, 12 k-points, bands at 29 k-points) to 8.9 min (120 atoms, 8 k-points, bands at 18 k-points) on 16 vCPUs (Intel Xeon), summing to 20 min.", "r²SCAN single point with band energies (40 atoms, 18 k-points, bands at 1 k-point): 32 s on 4 vCPUs (Intel Xeon).", "HSE06 single point with band energies (40 atoms, 18 k-points, bands at 2 k-points): 35 s on 32 vCPUs (Intel Xeon).", "HSE06 single point, 3 runs (cell with vacuum): from 63 s (40 atoms, 6 k-points) to 3.9 min (80 atoms, 3 k-points) on 16 vCPUs, summing to 6.6 min.", "Together these used 22 vCPU-hours.", "These runs were for 3 cuts of its faces together."]}}